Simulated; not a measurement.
{"step": "Mo(N(CH3)2)4* → Mo(CH3NCH2)(N(CH3)2)3* + H*", "covered_by": "Si*, 20 in the cell, or 11.4 a nm²", "face": "Mo(110)", "about": "Part of a network of reactions for the thermal atomic layer deposition of Mo on itself. The slab was cut from the crystal at rev-vdW-DF2's lattice (a = 3.149 Å), and is 6.7 Å thick, with its lowest 50% of atoms held. In rev-vdW-DF2's tests of this slab with Cl, CO and an adatom, a finer k-mesh than the energies' moved an energy of adsorption by up to 0.03 eV (1.5%), a wider cell (where the site was the same) by 0.02 eV (0.8%), and more held layers by 0.02 eV (0.9%), where the percentages are of those energies' mean size. ", "method": "Plane-wave PAW DFT in our DFT code. rev-vdW-DF2 made the structures and vibrations, from starts that learned potentials proposed, and r²SCAN+rVV10, optB88-vdW and RPBE are single points on those structures. optB88-vdW is close kin to rev-vdW-DF2, so their agreement shows little. RPBE has no dispersion, so it binds large fragments too weakly, to the slab and to each other. A star marks what is adsorbed. Energies are electronic, with no zero-point energy unless they say so. PET-MAD ran with D3 dispersion. The slab is Mo100, with its lowest 50 atoms held, in a cell of 1.75 nm² by 30 Å, with a dipole correction. Its k-mesh is 2×2 shifted for structures and 3×3 for energies, which are extrapolated from a Gaussian smearing of 0.2 eV. Each energy had a search for lower electronic states. rev-vdW-DF2's also tested for a magnet, and the other methods have spin only where it found one. In a bond or a structure the slab's atoms are marked (s) and the layer's (l), and z is from the slab's highest atom under the layer alone. Atoms count as bonded within 1.22 times the sum of their covalent radii plus 0.1 Å, and hollows of different stacking aren't told apart. Wavenumbers are with the slab held still, so by the reduced mass the stretch of a bond to one of its atoms is too low, by up to about half where that atom is much the lighter. The layer is held still too, so the stretch of a heavy atom's bond to one of its light atoms can be several times too low. The layer serves as the surface. Its atoms stay near their places in the lowest arrangement found in which all touch the slab, and none of the slab's moves by over about 1.8 Å. Each energy is taken against that layer alone. Whatever the equation names is added to the whole layer. Whether such a layer would form, or last at a process's temperature, isn't tested here. Each reactant and product is at its lowest found, in a cell of its own with the whole layer. But Mo(N(CH3)2)4* was sought by landing the free molecule, so a lower form may lie behind a barrier. A path may pass through such a form, and the values still count from the given one.", "the_layer_alone_in_rev-vdW-DF2": {"copies_by_their_bonds": {"Si to 3 Mo": 12, "Si to 4 Mo": 8}, "contacts_of_bonding_length_between_copies": {"Si–Si": 28}}, "search": "The learned potential PET-MAD began 18 scans and 40 guesses with the bonds half made, and refined the lowest. DFT tried 2 of its lowest paths, and a lower one may exist. Moves between sites are taken to be faster than the step.", "known_errors": ["Against 15 barriers of small molecules on Ru, Rh, Ir and NiAl, derived from measurements (three are those of functionals that match molecular beams, one of them RPBE), the mean absolute error was 0.41 eV (46% of the mean size) in rev-vdW-DF2, 0.50 (55%) in r²SCAN+rVV10, 0.35 (39%) in optB88-vdW and 0.16 (18%) in RPBE. On average rev-vdW-DF2 put the 7 from the gas 0.56 eV (77%) too low, the 5 splittings on the surface 0.29 eV (31%) too low and the 3 recombinations 0.28 eV (22%) too high. In rev-vdW-DF2, 29 differences between them of over 0.2 eV (0.87 on average) were 58% off, and 86% had the right sign. So rev-vdW-DF2 missed our pass mark (0.2 eV and 25%, with differences under 50% off and 85% right in sign). RPBE met it. Trends between faces are barely tested. No measured case had a halogen, a precursor or a large ligand, or was on Mo or a silicide.", "In all 26 whole reactions that were checked against tabulated enthalpies (of metal halides, carbonyls and RuO₄), all four methods put the way from the gaseous precursor to the film too far uphill, by a mean 1.6 to 1.9 eV a molecule (47% to 57% of the mean size). Their spread doesn't show this error, and how it's shared among the steps is unknown.", "That check is of clean faces. Among spectators only two values were checked, water's binding among O on Ru and CO's barrier to burning among O on Rh (with 0.44 of a layer, against the measured 0.5), and the mean absolute error was 0.18 eV (20% of the mean size) in rev-vdW-DF2, 0.33 (37%) in r²SCAN+rVV10, 0.18 (21%) in optB88-vdW and 0.27 (30%) in RPBE. These are too few for a pass.", "A lower arrangement may exist. A fragment that is no step's reactant has seldom had such a start.", "Of 161 random states and tops on covered faces, a search twice as long from another seed found one lower by over 0.1 eV for 29 (18%), by 1.12 eV at most, and only a higher one for 25. It found one for 1 of the 2 that had none.", "In 14 random cases with no spin in the narrower cells, VASP's r²SCAN+rVV10 gave the saddles' heights over their two ends within 0.008 eV of this program's on average (1.0% of their mean size), and 0.04 eV at worst."], "outcome": "The top is a saddle that was converged on DFT's forces, with a negative curvature along its mode. DFT relaxations from its two sides gave the structures before and after it. Those could stop at 0.05 eV/Å, so either may be a shelf and no true minimum.", "top_above_the_reactants_eV": {"covered": {"rev-vdW-DF2": 0.52, "r²SCAN+rVV10": 0.58, "optB88-vdW": 0.56, "RPBE": 1.34, "range": "0.82 eV, 109% of their mean size (0.06 eV without RPBE)"}, "clean": {"rev-vdW-DF2": 0.39, "r²SCAN+rVV10": 0.44, "optB88-vdW": 0.45, "RPBE": 0.21}}, "top_above_the_free_molecule_eV": {"covered": {"rev-vdW-DF2": -0.98, "r²SCAN+rVV10": -1.14, "optB88-vdW": -1.09, "RPBE": 1.07, "range": "2.21 eV, 207% of their mean size (0.16 eV without RPBE)", "signs": "differ, but only by RPBE's"}, "clean": {"rev-vdW-DF2": -3.62, "r²SCAN+rVV10": -3.97, "optB88-vdW": -3.53, "RPBE": -0.26}}, "rise_of_the_top_from_the_clean_face_eV": {"rev-vdW-DF2": 2.64, "r²SCAN+rVV10": 2.82, "optB88-vdW": 2.44, "RPBE": 1.33, "range": "1.49 eV, 65% of their mean size (0.38 eV without RPBE)", "signs": "agree"}, "rates": {"about": "By transition-state theory, at kT/h over the highest in free energy of the top and the two sides, with no tunnelling, diffusion or count of equivalent paths. Where two fragments meet, a constant is per site, and is to be multiplied by both coverages. The adsorbate's atoms vibrate harmonically on a rigid slab, with imaginary modes and those under 50 cm⁻¹ raised to that, which understates the entropy of what is loosely bound. They leave out the layer's own vibrations and the entropy of its arrangements. The products apart have no energy here, so no rise to them is counted.", "°C": [200, 300, 400], "forward": {"rev-vdW-DF2_zero_point_change_to_the_top_eV": -0.16, "rev-vdW-DF2_prefactor_over_the_top_at_300_°C_per_s": "7.1e+11", "log10_rate_constant_per_s": {"rev-vdW-DF2": [8.0, 8.7, 9.2], "r²SCAN+rVV10": [7.4, 8.2, 8.7], "optB88-vdW": [7.5, 8.3, 8.9], "RPBE": [-0.7, 1.5, 3.0], "range": [8.7, 7.2, 6.2], "range_without_RPBE": [0.6, 0.5, 0.5]}}, "from_the_gas": {"about": "Of an ideal gas that is trapped at every collision, and then either leaves or takes this step, on 15 sites a nm².", "collisions_per_site_and_s_at_10_Pa": [4900.0, 4400.0, 4100.0], "log10_chance_per_collision": {"rev-vdW-DF2": [0.0, 0.0, 0.0], "r²SCAN+rVV10": [0.0, 0.0, 0.0], "optB88-vdW": [0.0, 0.0, 0.0], "RPBE": [-16.9, -14.9, -13.5], "range": [16.9, 14.9, 13.5], "range_without_RPBE": [0.0, 0.0, 0.0]}}}, "in_rev-vdW-DF2": {"apart": {"Mo(N(CH3)2)4*": "no bond to the slab"}, "along_the_path": {"before": {"eV_against_the_top_on_the_structures_mesh": -0.37, "parting_C25–H28_Å": 1.11, "bonded": "Mo to 1 Si"}, "top": {"eV_against_the_top_on_the_structures_mesh": 0.0, "parting_C25–H28_Å": 1.53, "bonded": "Mo to 1 Si; H to 1 Si"}, "after": {"eV_against_the_top_on_the_structures_mesh": -0.13, "parting_C25–H28_Å": 2.29, "bonded": "H to 1 Si"}}, "at_the_top": {"bonds_to_the_slab_Å": {"Mo1–Si(l)": [3.05], "H28–Si(l)": [1.65]}, "own_bonds_Å": {"Mo1–N6": 1.92, "C2–N6": 1.46, "N6–C7": 1.46, "Mo1–N15": 1.97, "C11–N15": 1.45, "N15–C16": 1.46, "Mo1–N24": 2.02, "C20–N24": 1.47, "N24–C25": 1.34, "Mo1–N33": 1.93, "C29–N33": 1.46, "N33–C34": 1.46}, "bader_charge_e": 0.3, "bader_charges_e": {"Mo1": 1.85, "C2": 0.31, "N6": -1.05, "C7": 0.32, "C11": 0.34, "N15": -1.02, "C16": 0.33, "C20": 0.29, "N24": -1.14, "C25": 0.45, "C29": 0.32, "N33": -1.07, "C34": 0.32}, "work_function_eV": {"the_layer_alone": 5.12, "with_it": 3.48}, "wavenumbers_cm-1": "610i 24 47 49 57 58 66 82 95 97 102 126 135 143 150 160 167 171 179 186 199 204 219 225 244 274 279 293 308 320 340 344 349 358 428 524 538 557 573 581 910 922 927 935 941 1006 1014 1019 1022 1040 1045 1049 1070 1077 1084 1091 1098 1123 1130 1144 1179 1218 1221 1226 1230 1366 1372 1374 1379 1388 1390 1393 1397 1403 1410 1410 1415 1419 1422 1424 1430 1432 1434 1440 1442 1443 1452 1477 2867 2875 2876 2878 2883 2888 2897 2900 2914 2925 2931 2936 2937 2962 2968 3001 3008 3009 3017 3027 3033 3052 3076", "structure_Å": "Mo1 0.00 0.00 5.18; C2 1.64 -2.33 4.18; H3 2.59 -2.26 3.61; H4 1.65 -3.28 4.75; H5 0.82 -2.36 3.45; N6 1.49 -1.20 5.08; C7 2.65 -1.08 5.97; H8 2.51 -0.29 6.71; H9 2.84 -2.04 6.48; H10 3.55 -0.84 5.36; C11 0.22 1.10 8.08; H12 0.56 2.01 7.56; H13 1.01 0.82 8.81; H14 -0.69 1.35 8.66; N15 -0.02 0.02 7.15; C16 -0.25 -1.23 7.87; H17 -1.11 -1.14 8.55; H18 -0.45 -2.06 7.16; H19 0.63 -1.51 8.48; C20 -0.57 2.94 5.26; H21 -0.44 3.79 4.57; H22 -0.57 3.32 6.30; H23 -1.55 2.49 5.04; N24 0.51 1.96 5.08; C25 1.75 2.44 4.98; H26 1.95 3.46 5.34; H27 2.58 1.72 5.08; H28 2.13 2.71 3.52; C29 -2.89 -0.15 5.68; H30 -3.24 -0.85 6.47; H31 -2.61 0.79 6.17; H32 -3.73 0.05 4.99; N33 -1.77 -0.73 4.95; C34 -2.09 -2.02 4.36; H35 -2.18 -2.80 5.14; H36 -1.32 -2.33 3.64; H37 -3.06 -1.98 3.82; Si(l) 0.08 0.08 2.13; Si(l) 2.93 2.86 2.09"}}, "notes": ["Mo(N(CH3)2)4* is bound differently on the clean face (Mo to 4 Mo; N to 1 Mo (×3)), so the two faces' values are of unlike states.", "Mo(N(CH3)2)4* is taken as it lands from the gas, with no full bond from its Mo to the slab. A form with one may be much lower, and may be the one in which it lands on another face.", "The two faces' tops are bound in unlike ways, so their difference includes a change of path."], "doubts": ["Some of these results are doubtful; see the notes after them."], "notes_on_the_results": {"doubts": ["Mo(N(CH3)2)4* has no bond to the surface, but a Bader charge of +0.54 e in rev-vdW-DF2. The energy of such a transfer of charge depends on the cell's area, and these functionals tend to overstate it.", "In rev-vdW-DF2 1 of 4 starts of Mo(N(CH3)2)4* on the clean face didn't stay as they were. The lowest of those became Mo(N(CH3)2)3* + N(CH3)2*, 0.15 eV above the given state, which may be short-lived."]}, "run_times": ["a search for a fragment's layers with the learned potential PET-MAD (137 atoms): 3,176 s on 16 vCPUs (AMD EPYC).", "anneals by molecular dynamics, and relaxations with a learned potential, and not DFT (120 atoms): 84 s on one shared H100.", "relaxations with a learned potential, and not DFT (120 atoms): 1 s on one shared H100.", "rev-vdW-DF2 relaxation of a slab in our DFT code, 4 runs (120 atoms): 150 to 193 s each on 16 vCPUs (AMD EPYC, Intel Xeon).", "rev-vdW-DF2 single point on a slab in our DFT code, with a search for lower electronic states, 2 runs (120 atoms): 283 to 469 s each on 16 vCPUs (AMD EPYC, Intel Xeon).", "a search for a fragment's poses with the learned potential PET-MAD (157 atoms): 2,136 s on 16 vCPUs (AMD EPYC).", "a search for a step's saddles with the learned potential PET-MAD (157 atoms): 3,434 s on 16 vCPUs (AMD EPYC).", "rev-vdW-DF2 search for a saddle and its ends in our DFT code, with the learned potential PET-MAD choosing the steps (157 atoms): 9,786 s on 16 vCPUs (Intel Xeon).", "a run of our DFT code that needed more memory, 2 runs (120 to 157 atoms): 283 to 296 s each on 16 vCPUs (AMD EPYC, Intel Xeon).", "rev-vdW-DF2 single point on a slab in our DFT code, with a search for lower electronic states, 2 runs (120 to 157 atoms): 585 to 638 s each on 32 vCPUs (Intel Xeon).", "r²SCAN+rVV10 single point on a slab in our DFT code, with a search for lower electronic states, 2 runs (120 to 157 atoms): 301 to 699 s each on 16 vCPUs (AMD EPYC, Intel Xeon).", "optB88-vdW single point on a slab in our DFT code, with a search for lower electronic states, 2 runs (120 to 157 atoms): 123 to 465 s each on 16 vCPUs (AMD EPYC, Intel Xeon).", "RPBE single point on a slab in our DFT code, with a search for lower electronic states, 2 runs (120 to 157 atoms): 139 to 168 s each on 16 vCPUs (AMD EPYC).", "rev-vdW-DF2 force constants of an adsorbate by finite differences in our DFT code, 7 runs (157 atoms): 1,393 to 3,917 s each on 16 vCPUs (AMD EPYC, Intel Xeon)."]}